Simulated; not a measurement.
{"film": "amorphous In–Ga–Zn oxide (In:Ga:Zn = 5:1:3)", "defect": "an oxygen vacancy", "series": "Oxygen vacancies in amorphous In–Ga–Zn oxide (In:Ga:Zn = 5:1:3), from site to site", "method": "Plane-wave PAW DFT in our DFT code, at the one k-point (¼, ¼, ¼) and at the film's own fixed lattice. r²SCAN found the structures, with the middle of a smooth cutoff at 330 eV in the searches and then at 540 eV. HSE06, DD-PBE0 and HISS are single points at those structures, at 510 eV. DD-PBE0 has 1/ε∞ = 0.255 of exact exchange, by the film's calculated ε∞, and HISS is a double range-separated hybrid. An even number of electrons was relaxed without spin, and then tested for a lower magnetic state in r²SCAN, but in the hybrids only at saddles with a narrow gap. \"HSE06, relaxed\" is no single point, but has each structure converged again in HSE06. At each charge DFT relaxed starting structures about the site, and for a full shell that stayed there a learned potential proposed more. The lowest form at the site was taken, which needn't be the lowest in the cell. Where hops were searched, it then settled, step by step, into any lower minimum that it reaches with its electrons kept, either over less than 0.2 eV or, if that minimum is no hop away, by a way no higher than its lowest hop. Values are for the settled form unless they say otherwise. A vacancy lies at that O site of the perfect film which is left over when all O are matched to those by the least movement, so it can move while trapped electrons stay on some of the same metals. An ionised one often settles at another site, and its main level then includes that move. Annealing, which wasn't done, would let an ionised one find lower sites and the glass close up further about it, and so raise its levels. A formation energy has the Fermi level at the conduction edge, counts O from ½O₂ and H from ½H₂ at rest, and has Kumagai and Oba's correction for a charge's images. A level (q/q′) is the Fermi level at which those charges tie. Levels are counted from the same method's conduction edge in the perfect cell, with its atoms at rest, so a negative one is in the gap and a positive one in the band. That edge is at Γ, from a 2×2×2 mesh. Electrons that spread over more than a quarter of the atoms are the band's, and give no value. Atoms' shares and charges, lengths and harmonic wavenumbers are r²SCAN's. A free energy adds the ideal gas and three modes for each atom that comes or goes, and no other change in the film's vibrations or edges. To see whether the glass itself had relaxed, each full shell's form was undone, with any missing O put back in the best of up to 25 holes. A form one hop away wasn't, and may include such a gain. It's the end of one of the lowest few hops, and others may end lower. In, Ga and Zn count as bonded to O within 2.65, 2.35 and 2.5 Å, and to H within 2.45, 2.2 and 2.25. A bond to O is broken or made if it passes that by 0.15 Å on both sides. Coordinates are in Å from the O, the vacant site, the H or the middle of two H.", "film's_making": "The film is modelled by 6 cubic, periodic and stoichiometric cells of 168 atoms, with no surface and no hydrogen of their own. A learned potential cooled each from a melt, at 10 K/ps from 1,900 to 700 K, at no pressure. 2 more of this film's cells were dropped for beginning to crystallise. r²SCAN relaxed the cells to zero pressure, though a cube keeps a shear stress of about 1 GPa, and aged them: it put a vacancy (neutral, and +2) or a proton at each O, or a hydride beside each metal atom, relaxed, undid that and relaxed again, and kept any form that was over 0.04 eV lower with no O–O or metal–metal bond. A wider search can still find lower ones. A sputtered or ALD film isn't made so, and its structure may differ.", "known_errors": "At 34 sites r²SCAN's search was repeated with twice the effort and another seed. Of their 60 forms, 49 kept their energy within 0.05 eV. Seven came out lower, by up to 0.4 eV (about 30% of r²SCAN's gap), and four higher, by up to 0.75. Forms in five compositions were relaxed again in cells eight times as large, in r²SCAN at the lower cutoff and with no new search. Some bare vacancies then gave their electrons to the band, and fell by 0.4 to 1.5 eV (30% of r²SCAN's gap or more), so the small cell can hold forms that a film wouldn't. They were all three neutral ones whose filled level lay within 0.3 eV of the conduction edge, three of 13 from there to 0.7, and seven of nine at +1 within 0.6, but none of 13 deeper forms. With electrons kept at the defect, 39 levels moved by 0.05 eV (root mean square; 4% of that gap), and 81 formation energies by 0.06, but 20 others, in which more than five atoms move over 0.5 Å, by 0.18 (15%). At the same structures, 16 r²SCAN levels differed in VASP by 0.04 eV, and 40 formation energies by 0.07 (root mean squares; 3 and 5% of the gap). From each method's conduction edge, 29 levels lay on average 0.57 eV higher in r²SCAN than in the RPA with G₀W₀'s edge, and 0.40 higher in HSE06 (19 and 14% of G₀W₀'s gap). DD-PBE0's and HISS's differed from the RPA's by 2 and 5% of it (root mean squares), though their gaps are 17% wider. Where the ionised vacancy barely stays at its site, how far it settles depends on the search. ", "lab_check": "We found no measured thermodynamic level or formation energy of this defect in an amorphous film, so those and their trends with composition are unchecked. In crystalline ZnO, each method makes the vacancy deep, with no stable +1 charge, as is observed. Its filled level's depth there was 32% (1.0 eV) less than its absorption peak's energy in HSE06, which misses our bar of 0.8 eV, and 9 to 11% less in DD-PBE0 and HISS. With no bar set, 53 neutral vacancies' filled levels in amorphous InGaZnO₄ were compared with the mean optical depths of states in two sorts of transistor, which were put down to vacancies only by comparison with DFT. On average HSE06's were 17 and 31% too shallow, DD-PBE0's 36 and 13% too deep, and HISS's within 15%. HSE06's gap of amorphous InGaZnO₄ is 21% under measured ones, and DD-PBE0's and HISS's are 8 to 9% over.", "cell": {"atoms": "In40 Ga8 Zn24 O96", "side_Å": 12.97, "film's_density_g/cm³": 6.31}, "site": "cell 5, site 83 (InGaZn), an O that was chosen at random, apart from its cell's others", "that_O_in_the_perfect_film": {"its_metals_(and_how_many_O_each_has)": "Ga at 1.79 Å (4 O), Zn at 1.88 Å (4 O), In at 2.10 Å (6 O)", "Bader_charge_e": -1.32, "electron's_potential_energy_over_the_mean_at_O_eV": 0.53, "atoms_within_3.5_Å_xyz": "O 0.00 0.00 0.00; Ga -1.42 -1.01 -0.44; Zn -0.18 1.71 0.75; In 2.04 -0.11 -0.50; O 1.71 2.02 0.22; O -1.29 -2.33 0.83; O -2.91 0.04 -0.43; O 1.80 -2.28 -0.54; O -1.14 -1.73 -2.14; O 1.65 0.53 -2.49; O 2.81 -0.38 1.47; O -1.56 2.90 -0.04; O -1.09 1.23 -2.92; Zn 0.10 -0.48 -3.32; O -0.91 2.00 2.56; In 0.62 -3.26 1.02"}, "cell's_gap_eV": {"r²SCAN": 0.99, "HSE06": 2.06, "DD-PBE0": 2.79, "HISS": 2.96, "HSE06, relaxed": 2.12}, "calculated_static_permittivity_in_the_correction": 14.3, "charges": [{"charge": "+2", "starting_structures": "23, of which 1 went to another place or bonding", "film's_change": {"furthest_move": "O by 1.47 Å", "move_over_0.5_Å": "5 O and 2 In", "bonds_broken": "5 In–O, 1 Ga–O and 1 Zn–O", "bonds_made": "2 In–O, 1 Ga–O and 2 Zn–O"}, "atoms_within_3.5_Å_xyz": "O 1.27 0.81 0.89; Ga -1.22 -1.18 -0.50; O 0.72 -1.66 -0.61; Zn -0.18 1.93 0.68; In 2.32 -0.34 -0.46; O -2.53 0.12 -0.32; O -1.26 -2.14 1.04; O 1.80 0.60 -2.29; O -1.34 -1.71 -2.27; O -0.94 1.28 -2.87; Zn 0.08 -0.41 -3.28; In 0.65 -3.13 1.04; O -1.70 2.92 0.03; O -0.85 2.12 2.60", "formation_energy_eV": {"r²SCAN": 2.34, "HSE06": 2.53, "DD-PBE0": 3.2, "HISS": 3.66, "HSE06, relaxed": 2.66}, "of_which_the_images'_correction_in_r²SCAN_eV": 0.3, "a_lower_form_one_hop_away": {"hop": "the vacancy moves", "barrier_in_r²SCAN_eV": 0.29, "formation_energy_eV": {"r²SCAN": 1.53, "HSE06": 1.63, "DD-PBE0": 2.29, "HISS": 2.52}}}, {"charge": "+1", "starting_structures": "3, of which 2 gave electrons to the conduction band", "trapped_electrons": {"of_the_highest_filled_level": "Ga with 3 O has 24% (and gains 0.46 e), Zn with 3 O has 16% (and gains 0.22 e)", "closest_of_those_metals": "Ga–Zn at 2.84 Å, against 3.22 in the perfect film"}, "film's_change": {"furthest_move": "O by 0.30 Å"}, "trapped_electrons'_Kohn–Sham_level_eV": {"r²SCAN": -0.57, "HSE06": -1.16, "DD-PBE0": -1.86, "HISS": -1.8, "HSE06, relaxed": -1.2}, "formation_energy_eV": {"r²SCAN": 3.55, "HSE06": 3.61, "DD-PBE0": 3.96, "HISS": 4.41, "HSE06, relaxed": 3.67}, "of_which_the_images'_correction_in_r²SCAN_eV": 0.11}, {"charge": "0", "starting_structures": "25, of which 6 gave electrons to the conduction band", "trapped_electrons": {"of_the_highest_filled_level": "Ga with 3 O has 20% (and gains 0.70 e), Zn with 3 O has 18% (and gains 0.42 e)", "closest_of_those_metals": "Ga–Zn at 2.46 Å, against 3.22 in the perfect film"}, "film's_change": {"furthest_move": "Ga by 0.41 Å", "bonds_broken": "1 Zn–O"}, "atoms_within_3.5_Å_xyz": "Ga -1.21 -0.71 -0.25; Zn -0.30 1.40 0.64; In 2.08 -0.09 -0.50; O 1.58 1.91 0.23; O -1.20 -2.17 0.92; O -1.10 -1.60 -1.96; O 1.77 -2.22 -0.50; O 1.54 0.47 -2.44; O -2.93 0.02 -0.47; O 2.79 -0.39 1.48; O -1.53 2.84 -0.05; O -0.89 1.91 2.51; Zn 0.03 -0.49 -3.31; O -1.12 1.27 -2.97; Zn 0.45 -2.86 -1.87; In 0.63 -3.27 1.06", "trapped_electrons'_Kohn–Sham_level_eV": {"r²SCAN": -0.45, "HSE06": -1.02, "DD-PBE0": -1.71, "HISS": -1.56, "HSE06, relaxed": -1.1}, "formation_energy_eV": {"r²SCAN": 3.41, "HSE06": 3.23, "DD-PBE0": 3.25, "HISS": 3.66, "HSE06, relaxed": 3.2}}], "level_(+2/0)_from_the_conduction_edge_eV": {"r²SCAN": 0.54, "HSE06": 0.35, "DD-PBE0": 0.03, "HISS": 0.0, "HSE06, relaxed": 0.27}, "that_level_with_the_lower_forms_one_hop_away_eV": {"r²SCAN": 0.94, "HSE06": 0.8, "DD-PBE0": 0.48, "HISS": 0.57}, "stable_charge_at_the_conduction_edge,_before_any_hop": {"r²SCAN": "+2", "HSE06": "+2", "DD-PBE0": "+2", "HISS": "0", "HSE06, relaxed": "+2"}, "those_methods_agree_on_it": false, "levels_with_every_charge_at_the_chosen_site_eV": {"(+2/+1)": {"r²SCAN": 1.22, "HSE06": 1.08, "DD-PBE0": 0.76, "HISS": 0.74, "HSE06, relaxed": 1.01}, "(+1/0)": {"r²SCAN": -0.15, "HSE06": -0.38, "DD-PBE0": -0.71, "HISS": -0.75, "HSE06, relaxed": -0.46}}, "correlation_energy_U_there,_the_second_electron's_level_less_the_first's_eV": {"r²SCAN": -1.36, "HSE06": -1.46, "DD-PBE0": -1.46, "HISS": -1.49, "HSE06, relaxed": -1.47}, "notes": ["At charge +1, in r²SCAN, the highest filled level lies over the conduction edge or within 0.6 eV of it, so in a larger cell the band may take its electrons.", "At charge +1, the program warns of unconfirmed_state in HSE06, DD-PBE0, HISS and relaxed HSE06.", "In HISS, the other charge is the stable one after that hop."], "note_on_the_runs": "A run of rough relaxations has up to four, with the time of all and the steps of the longest.", "run_times": ["rough r²SCAN relaxations of a search, in our DFT code, 25 runs (167 to 168 atoms): 49 to 659 s each on 8 vCPUs (AMD EPYC).", "relaxations with a learned potential, and not DFT, 2 runs (167 atoms): 8 to 10 s each on one shared H100.", "r²SCAN relaxation and single point, in our DFT code, 4 runs (167 to 168 atoms): 267 to 898 s each on 8 vCPUs (AMD EPYC).", "single points in HSE06, DD-PBE0, HISS, with the search for lower states, in our DFT code, 4 runs (167 to 168 atoms): 44 to 180 s each on one H200.", "HSE06 relaxation and single point, in our DFT code, 4 runs (167 to 168 atoms): 20 to 71 s each on one H200.", "the molecule O₂ in each method, in our DFT code (2 atoms): 43 s on one H200.", "r²SCAN force constants by finite differences, in our DFT code (168 atoms): 375 s on 8 vCPUs (AMD EPYC).", "single points in r²SCAN, HSE06, DD-PBE0, HISS, with the search for lower states, in our DFT code (168 atoms): 136 s on one H200.", "single points in HSE06, with the search for lower states, in our DFT code (168 atoms): 36 s on one H200."]}